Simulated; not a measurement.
{"formula": "VPd2Au6", "space_group": "C2/m", "property": "plasma frequency and Fermi velocity", "method": {"name": "r²SCAN", "program": "The DFT code and BoltzTraP2 26.3.1", "known_error": "In our tests on 28 metals, its plasma frequencies missed the measured ones by 13% in the median and were mostly too high, most of all in the magnets Fe and FeSn, at 1.7 and 2.6 times the measured."}, "notes": ["BoltzTraP2 interpolated the bands from 8005 irreducible k-points. The sums over the Fermi surface are at 300 K, without spin–orbit coupling, averaged over magnetic domains. The plasma frequency is Drude's, unscreened. All electrons are taken to have one mean free path λ, which isn't calculated. Correlations that make electrons heavier are left out.", "These are the figures of the magnetic order that is given, and can change much with that order.", "The remaining notes are on the crystal's structure and ground state.", "r²SCAN can give a metal moments that are too large, or that the real one lacks, and can choose the wrong order."], "values": {"plasma_frequency_eV": 3.5, "rms_fermi_velocity_1e5_m_per_s": 4.54, "resistivity_times_mean_free_path_1e-16_ohm_m2": 20.3, "lowest_plasma_frequency_eV": 3.39, "highest_plasma_frequency_eV": 3.58, "resistivity_times_mean_free_path_along_best_axis_1e-16_ohm_m2": 19.4, "resistivity_times_mean_free_path_along_worst_axis_1e-16_ohm_m2": 21.7}, "structure": {"cell": {"a": 12.267, "b": 3.976, "c": 6.479, "beta": 108.51}, "sites": [["V", "2a", 0, 0, 0], ["Pd", "4i", 0.4467, 0, 0.673], ["Au", "4i", 0.108, 0, 0.6705], ["Au", "4i", 0.2202, 0, 0.3336], ["Au", "4i", 0.3395, 0, 0.9964]], "relaxed_in": "r²SCAN", "starting_structure": "a calculated one from the Alexandria database"}, "ground_state": {"method": "r²SCAN", "program": "dft", "energy_above_hull_meV_per_atom": 4, "magnetic_order": "antiferromagnetic"}, "notes_on_the_results": {"notes": ["The plasma frequency is 3.58 eV along b, 3.53 at 6° from a and 3.39 at 6° from the normal to the ab plane, with a root mean square of 3.50. On their own k-mesh, these sums have 0.38 states per eV and atom at the Fermi level.", "The resistivity times λ is 19.4 × 10⁻¹⁶ Ω m² along b, 20.1 at 13° from c and 21.7 at 13° from the normal to the bc plane, with a harmonic mean of 20.3."]}, "run_times": {"this_property": ["r²SCAN single point with band energies, 51 runs (18 atoms, 336 k-points, spin-polarised): from 2.0 min (bands at 289 k-points) to 3.4 min (bands at 308 k-points) on 16 vCPUs (AMD EPYC), summing to 2.4 h.", "BoltzTraP2, band interpolation and Boltzmann transport, 4 runs (18 atoms, 18 bands): from 4 s (128 irreducible k-points) to 52 s (2,891 irreducible k-points) on 4 vCPUs (AMD EPYC), summing to 70 s.", "BoltzTraP2, band interpolation and Boltzmann transport (18 atoms, 18 bands, 8,005 irreducible k-points): 2.8 min on 32 vCPUs (AMD EPYC).", "Together these used 40 vCPU-hours."]}}